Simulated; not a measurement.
{"formula": "CaInAlS4", "space_group": "Cmcm", "property": "surface energy and band edges", "of": {"face": "(0 0 1)", "termination": "half a plane of Ca, with S at 0.14 Å beneath it as cut"}, "method": {"name": "r²SCAN on a slab, with HSE06 for the band edges that are marked so", "program": "dft", "known_error": "In our tests on ten faces, ionisation energies were on average 0.4 eV off in HSE06 and 0.8 in r²SCAN, and up to 1.1 and 1.7 too low (MgO), and seven faces' affinities 0.3 and 0.4 eV off on average, and up to 0.9 and 1.2; the surface energy is untested."}, "notes": ["The cut leaves half of one plane on each side, and a face that ends in a whole plane can have very different values.", "The cut breaks 6.9 Ca–S (2.81 to 2.82 Å) and 4.6 In–S (2.45 Å) bonds per nm², for the two new faces together.", "The slab is bare and stoichiometric. A learned potential (PET-OMat) chose its cut and starting positions, from which r²SCAN relaxed it, with its middle held. A reconstruction may have been missed.", "The remaining notes are on the crystal's structure and ground state.", "The gap in r²SCAN is typically 20 to 30% too narrow, by our tests."], "caution": "Some of these results are doubtful; see the notes after them.", "values": {"surface_energy_J_per_m2": 0.55, "ionisation_energy_eV": 4.91, "electron_affinity_eV": 2.99, "ionisation_energy_hse06_eV": 5.35, "electron_affinity_hse06_eV": 2.81, "gap_at_face_eV": 1.92, "tensile_surface_stress_averaged_over_directions_N_per_m": 1.2, "outer_atoms_move_out_from_slab_middle_A": {"Ca": -0.31}}, "structure": {"cell": {"a": 7.555, "b": 11.586, "c": 7.733}, "sites": [["Ca", "4a", 0, 0, 0], ["In", "4c", 0, 0.3543, 0.25], ["Al", "4c", 0, 0.6413, 0.25], ["S", "8f", 0, 0.242, 0.5186], ["S", "8g", 0.2287, 0.5123, 0.25]], "relaxed_in": "r²SCAN", "starting_structure": "a calculated one from the Alexandria database", "slab": {"atoms": 84, "thickness_A": 23.2, "surface_cell": {"a": 6.92, "b": 12.73, "gamma": 96.0}}}, "ground_state": {"method": "r²SCAN", "program": "dft", "energy_above_hull_meV_per_atom": 35, "magnetic_order": "none"}, "notes_on_the_results": {"notes": ["Relaxing moves S atoms by up to 2.1 Å, so the values are of a face that has rearranged, and may no longer end as it was cut."]}, "run_times": {"this_property": ["The learned potential PET-OMat, first guess at the structure, which DFT may not use (14 atoms): 12 s on 4 vCPUs (Intel Xeon).", "The learned potential PET-OMat, screening and relaxations of candidate slabs, 3 runs (at most 128 atoms): from 73 s (1 face) to 8.6 min (13 faces) on 16 vCPUs (AMD EPYC), summing to 12 min.", "r²SCAN relaxation in a fixed cell, 8 runs (cell with vacuum): from 15 s (42 atoms, 9 k-points, 6 steps) to 51 s (84 atoms, 6 k-points, 7 steps) on 16 vCPUs, summing to 3.5 min.", "r²SCAN single point, 8 runs: from 9 s (14 atoms, 36 k-points) to 46 s (28 atoms, 9 k-points, cell with vacuum) on 4 vCPUs, summing to 3.5 min.", "r²SCAN single point, 6 runs (cell with vacuum): from 8 s (56 atoms, 2 k-points) to 32 s (84 atoms, 6 k-points) on 16 vCPUs (AMD EPYC), summing to 1.7 min.", "r²SCAN single point with band energies, 4 runs (cell with vacuum): from 27 s (42 atoms, 9 k-points, bands at 16 k-points) to 99 s (84 atoms, 6 k-points, bands at 17 k-points) on 16 vCPUs, summing to 3.3 min.", "r²SCAN single point with band energies, 2 runs (14 atoms, bands at 1 k-point): 9 s (36 k-points) and 9 s (3×3×3 k-mesh) on 4 vCPUs (Intel Xeon).", "HSE06 single point, 4 runs: from 14 s (14 atoms, 36 k-points) to 56 s (56 atoms, 2 k-points, cell with vacuum) on 16 vCPUs, summing to 2.2 min.", "Together these used 6.3 vCPU-hours.", "These runs were for 4 cuts of its faces together."]}}